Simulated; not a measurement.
{"formula": "ErIr3B2", "space_group": "P6/mmm", "property": "relaxed structure and formation energy", "method": {"name": "r²SCAN", "program": "our DFT code", "known_error": "On compounds of trivalent lanthanides with 4f in the core in our tests, it missed measured volumes by 1.5% and five formation enthalpies by 0.1 eV per atom on average. Its competing phases and elements may have used one too. Put on one zero, their energies agreed within 0.13 meV per atom in nine of ten, but about one magnetic run in fifty ended in another state."}, "notes": ["A learned potential took the relaxation's first steps, and DFT finished it. No distortion of lower symmetry was looked for, except any that an order of spins or orbitals brings, so the crystal may be unstable against one.", "The values with spin–orbit coupling rest on a further run, with no atom moved. All the others leave it out. In our tests on six compounds, our DFT code and VASP differed by 0.01 eV per atom on average in the coupling's effect on the formation energy. The coupling's change in the states at the Fermi level is from a coarse mesh of k-points, which in our tests left it up to 0.06 per eV per atom off.", "The hull is built from a list of measured and predicted phases of these elements, in the same method. Most of those were relaxed by a learned potential and then loosely by DFT, which in a few left the potential's cell as it was.", "The states at the Fermi level are averaged over about 0.1 eV.", "The formation energy is relative to hcp Er (taken without spin, though weak 5d moments would lower it by about 20 meV per atom), fcc Ir and α-rhombohedral B.", "Our list of phases has no other structure of this formula, so none was compared.", "Er is calculated as trivalent, with its 4f electrons held in the core, so their moment and levels are left out. Its PAW file is pslibrary's, regenerated with an added f projector that was set by agreement with VASP.", "Holding 4f in the core leaves false steps in formation energy from one lanthanide to the next. The energy above the hull mostly cancels these steps. A frozen 4f shell overstates the lanthanides' contraction. In our r²SCAN tests against measured cells, insulators' volumes were typically 2% too large with Pr or Nd and 1 to 2% too small with Dy to Tm, against 0.5% too large with Y, La or Lu.", "Its values with spin–orbit coupling are our DFT code's without it, plus the changes that VASP finds in r²SCAN, since our DFT code can't add it with our PAW files that hold 4f electrons in the core."], "structure": {"cell": {"a": 5.426, "c": 3.115}, "sites": [["Er", "1a", 0, 0, 0], ["Ir", "3g", 0.5, 0, 0.5], ["B", "2c", "1/3", "2/3", 0]], "relaxed_in": "r²SCAN", "before_relaxation": {"source": "a calculated one from the Materials Project", "space_group": "P6/mmm", "cell": {"a": 5.416, "c": 3.146}, "sites": [["Er", "1a", 0, 0, 0], ["Ir", "3g", 0.5, 0, 0.5], ["B", "2c", "1/3", "2/3", 0]]}}, "values": {"formation_energy_eV_per_atom": -0.773, "energy_above_hull_meV_per_atom": 5, "band_gap_eV": 0.0, "states_at_fermi_level_per_eV_per_atom": 0.28, "unenhanced_sommerfeld_coefficient_mJ_per_K2_per_mol_of_atoms": 0.65, "density_g_per_cm3": 16.01, "volume_Å3_per_atom": 13.24, "magnetic_order_without_4f_moments": "none", "formation_energy_with_spin_orbit_eV_per_atom": -0.751, "band_gap_with_spin_orbit_eV": 0.0, "states_at_fermi_level_with_spin_orbit_per_eV_per_atom": 0.32, "dimensions_of_bonding": 3, "is_polar": false, "nearest_neighbours_Å": {"Ir–B": 2.21, "Er–Er": 3.11}, "neighbours": {"Er": "2 Er at 3.11 Å, 12 Ir at 3.13 Å and 6 B at 3.13 Å", "Ir": "4 B at 2.21 Å, 6 Ir (4 at 2.71 and 2 at 3.11 Å) and 4 Er at 3.13 Å", "B": "6 Ir at 2.21 Å and 3 Er at 3.13 Å"}, "lowest_mixture_of_other_formulas": [{"formula": "Er2Ir5B4", "space_group": "Fmmm", "share_of_atoms": 0.589, "formation_energy_eV_per_atom": -0.834, "structure_is_from": "OQMD"}, {"formula": "Er2Ir9B6", "space_group": "P6/mmm", "share_of_atoms": 0.304, "formation_energy_eV_per_atom": -0.659, "structure_is_from": "Alexandria"}, {"formula": "Er2Ir6B", "space_group": "Fm-3m", "share_of_atoms": 0.107, "formation_energy_eV_per_atom": -0.8, "structure_is_from": "OQMD"}], "energy_above_that_mixture_meV_per_atom": 5}, "measured": ["Measured at an unlisted temperature, in space group C2/m: a = 5.409 Å, b = 9.379 Å, c = 3.101 Å and β = 91.20° (Ku and Meisner, Journal of the Less Common Metals, 1981; COD 1510668). The relaxed volume is 1.0% larger. The relaxed crystal is more symmetric than the measured one: its cell's shape differs by strains of up to 1.1%.", "Measured on ErIr3B2 (C2/m): density 16.16 g/cm³ (calculated from unit cell, X-ray diffraction).", "Measured on ErB2Ir3 (C2/m): volume 13.11 Å³/atom (diffraction)."], "notes_on_the_results": {"notes": ["No lower state came from starting with parallel spins.", "Its electrons could fill whole bands, but these overlap the next by at least 1.34 eV."]}, "run_times": {"relaxation_and_ground_state": ["The learned potential PET-OMat, first guess at the structure, which DFT may not use (6 atoms): 11 s on 4 vCPUs (Intel Xeon).", "Our DFT code, r²SCAN single point, 5 runs (6 atoms): from 5 s (539 k-points, light settings) to 11 s (200 k-points, spin-polarised) on 4 vCPUs (AMD EPYC), summing to 41 s.", "Our DFT code, r²SCAN relaxation, 2 runs (6 atoms): 10 s (588 k-points, 5 steps) and 17 s (1,296 k-points, 6 steps) on 4 vCPUs (AMD EPYC).", "Our DFT code, r²SCAN single point with band energies (6 atoms, 832 k-points, bands at 223 k-points): 10 s on 4 vCPUs (AMD EPYC)."]}}